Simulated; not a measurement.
{"material": "amorphous SiO₂/largely crystalline HfO₂ with an oxide layer of 75% Eu and 25% Rb", "family": "dipole layers between amorphous silica and largely crystalline hafnia", "design": {"dopant": "Rb", "codopant": "Eu", "share": 75}, "added_cations_1e14_per_cm2": {"Eu": 5.44, "Rb": 1.81}, "method": "Learned potentials made this structure. NEP89 quenched the two films, and PET-MAD relaxed them, and then, with every mass set to 25 u, melted the middle of the stack at 5000 K, held it at 3200 K for 4.5 ps, cooled it to 1400 K in 9 ps and then to 100 K, and relaxed it. r²SCAN in VASP at 420 eV (PAW, Γ point, dipole correction) then relaxed it for up to 12 steps, towards 0.12 eV/Å. Atoms tagged 0 stayed where the potentials put them, and those tagged 2 moved as one body. A threshold shift is the vacuum step of a blank, which is the same stack with a layer of HfO₂, less this stack's. The learned potential is poor for open 4f shells, so it melted Y in place of Eu, and only the DFT relaxation tells the two apart. There Eu is trivalent, with its 4f electrons held in the core, so their levels are left out of the gap. Our DFT code has no PAW file of Eu, Gd or Yb with 4f in the core, so VASP calculated these cells. The undoped ones are our DFT code's.", "check_against_measurements": "This method missed its check: for six elements, differences between mean shifts were 0.32 V off, where 0.25 was allowed and predicting no change gives 0.44. That supports a large change's direction, and not its size. The other quantities are unchecked. No measured shift was compared for Eu. No measured shift was compared for Rb.", "limits": "There is no silicon channel, gate metal or fixed charge, and the layer was put at the interface by hand. The potentials have no explicit long-range electrostatics. PET-MAD's energies favour large dipoles more than r²SCAN's do, so it probably exaggerates differences between layers. The slab's free faces can set its gap. The melt's height is fixed by an assumed volume for each oxide, which the added thickness mostly repeats.", "note": "This is one small glass. Its step scatters from glass to glass by 0.6 to 1.2 V, depending on the layer, so only the mean of many is a prediction. A state's shares are of its weight inside VASP's PAW spheres, and another division would give other shares.", "zero_of_the_shifts": "The blank only adds HfO₂ to HfO₂, which should shift nothing, yet its vacuum step lies 0.26 ± 0.05 V from that of the stack with no layer, for an unknown cause. So the zero of these shifts is unsure by about that much, and those from the blank were mostly more negative than the measured ones.", "threshold_shift_of_all_cells_V": {"mean": -0.809, "standard_error": 0.083, "cells": 127, "mean_from_the_stack_with_no_layer": -0.547}, "r2SCAN": {"vacuum_step_hafnia_less_silica_eV": -0.161, "slab_gap_eV": 3.882, "highest_filled_state_shares": {"O": 0.94, "Si": 0.0, "Hf": 0.06, "Eu": 0.0, "Rb": 0.0}, "lowest_empty_state_shares": {"O": 0.19, "Si": 0.0, "Hf": 0.66, "Eu": 0.12, "Rb": 0.03}, "threshold_shift_V": -1.457, "largest_force_left_eV_per_angstrom": 0.084, "dopants": {"Eu": {"effective_coordination_number": 5.6, "oxygen_bond_angstrom": 2.32, "share_of_its_oxygens_on_Si": 0.33, "share_of_its_oxygens_on_Hf": 0.67}, "Rb": {"effective_coordination_number": 5.76, "oxygen_bond_angstrom": 2.86, "share_of_its_oxygens_on_Si": 0.75, "share_of_its_oxygens_on_Hf": 0.25}}, "Si_O_Si_bridges": 43, "oxygens_on_one_Si": 10, "O_O_bonds": 0}, "structure_from_the_learned_potentials": {"cell_angstrom": [10.5, 10.5, 29.0], "elements": "O O O O Si O Si O O O O O Si O O Si Si Si O Si Si O O O Si O Si O O Si O O O Si O O O O O Si Si O O Si O O O O O Si Si O O O O O O Si Si O Si O O O Si Si O O Si O O Si O O Hf Hf O O O O O O O O O Hf Hf O Hf O Hf Hf Hf Hf O O Hf O Hf O O O O O O O O Hf Hf O Hf Hf Hf O O O Hf O O O O O O Hf O Hf O O O O O O Hf Hf O O O Hf O O O O Hf Hf Eu Eu Rb O O Eu O Rb O Eu O Eu O O O O Eu O", "tags": "101100001101111010111001000011101101111100010001011101000000111001010010112112121122211212111222212212111212222211222221211211111212212111122212111111111111111111", "positions_angstrom": [[4.212, 8.862, 9.543], [8.443, 6.073, 7.64], [8.764, 2.151, 12.337], [5.244, 10.181, 11.764], [9.724, 2.888, 8.122], [2.887, 0.908, 7.826], [4.263, 3.494, 6.794], [10.034, 6.24, 5.631], [0.828, 9.032, 9.965], [0.038, 0.506, 11.389], [4.219, 4.968, 6.127], [9.587, 6.518, 10.167], [3.499, 1.782, 9.034], [5.724, 6.753, 9.464], [3.673, 6.192, 13.175], [7.697, 0.242, 5.652], [2.122, 2.83, 11.593], [8.454, 5.959, 6.007], [6.693, 9.084, 13.662], [3.812, 5.57, 11.722], [6.525, 5.963, 10.6], [3.634, 6.554, 7.989], [2.22, 6.694, 5.825], [4.012, 9.477, 13.994], [1.938, 1.7, 6.74], [7.77, 4.581, 5.417], [6.352, 8.117, 5.911], [4.83, 7.526, 5.767], [7.576, 4.947, 9.849], [5.405, 10.079, 13.405], [0.529, 3.087, 11.436], [3.028, 2.708, 6.038], [8.91, 8.834, 8.802], [8.941, 5.512, 9.08], [8.655, 2.882, 6.934], [9.334, 2.077, 9.556], [5.417, 5.135, 11.47], [2.962, 4.219, 11.559], [2.509, 1.996, 10.251], [9.866, 1.967, 11.172], [7.491, 9.409, 8.295], [9.236, 10.458, 5.208], [0.541, 7.594, 7.725], [0.397, 9.439, 11.522], [6.641, 9.567, 5.179], [3.904, 3.24, 8.386], [10.012, 4.357, 8.756], [6.708, 9.816, 9.64], [6.643, 8.289, 7.494], [4.189, 7.242, 9.344], [7.46, 9.004, 15.097], [1.44, 9.174, 12.733], [7.672, 0.173, 7.286], [7.368, 7.017, 11.475], [0.144, 10.117, 7.493], [0.609, 8.67, 5.324], [5.844, 3.1, 6.623], [0.024, 8.908, 8.573], [0.727, 7.261, 6.125], [7.322, 1.73, 5.099], [8.999, 7.08, 11.602], [2.556, 2.05, 12.907], [3.362, 6.627, 10.582], [1.306, 0.767, 5.568], [0.179, 10.134, 5.862], [5.192, 10.002, 10.165], [0.671, 2.4, 7.541], [9.374, 6.15, 12.857], [3.73, 6.478, 6.391], [7.495, 7.1, 5.365], [4.775, 0.952, 9.556], [7.357, 3.101, 6.006], [4.824, 1.923, 20.247], [1.841, 1.91, 18.98], [7.404, 7.1, 23.472], [0.652, 3.539, 19.644], [7.27, 5.883, 15.626], [8.551, 1.851, 23.9], [0.184, 0.877, 14.959], [8.878, 3.602, 22.087], [10.046, 0.168, 18.065], [6.342, 8.462, 16.149], [3.301, 5.347, 23.898], [0.904, 3.598, 21.895], [0.864, 8.85, 23.853], [0.821, 0.088, 19.728], [8.664, 1.689, 18.473], [8.553, 8.849, 23.901], [5.714, 3.646, 19.558], [6.152, 3.603, 21.888], [3.098, 8.681, 17.673], [2.926, 2.805, 17.448], [10.045, 7.051, 19.253], [7.404, 3.601, 23.474], [3.307, 8.854, 23.897], [6.111, 8.852, 23.842], [4.743, 8.853, 22.367], [9.958, 6.062, 17.344], [9.995, 8.851, 22.378], [3.306, 1.851, 23.896], [7.77, 2.339, 16.667], [3.623, 3.601, 22.08], [10.252, 8.873, 20.171], [5.214, 8.774, 20.31], [10.009, 1.771, 20.232], [3.627, 7.101, 22.087], [1.998, 4.528, 18.543], [4.743, 1.853, 22.367], [7.406, 0.1, 23.474], [0.862, 1.852, 23.855], [9.994, 1.852, 22.379], [2.156, 3.599, 23.477], [5.319, 0.097, 19.582], [4.544, 10.277, 17.777], [8.876, 7.104, 22.082], [6.106, 5.352, 23.844], [2.156, 7.101, 23.478], [6.153, 7.099, 21.886], [0.905, 7.104, 21.894], [2.399, 4.135, 16.079], [3.626, 0.104, 22.08], [10.197, 5.326, 20.201], [4.826, 7.577, 18.189], [2.161, 0.1, 23.479], [4.884, 2.981, 17.796], [6.104, 7.014, 19.703], [1.984, 9.279, 16.007], [6.235, 5.447, 18.063], [3.461, 1.548, 15.996], [0.859, 5.355, 23.846], [2.472, 9.685, 19.247], [8.549, 5.354, 23.897], [4.74, 5.35, 22.369], [1.573, 5.79, 16.848], [6.11, 1.854, 23.841], [5.028, 5.384, 20.29], [8.044, 7.168, 19.225], [9.326, 6.091, 14.81], [7.585, 3.312, 19.238], [8.879, 0.101, 22.088], [0.905, 0.1, 21.898], [6.154, 0.1, 21.888], [5.579, 6.661, 16.542], [9.99, 5.354, 22.373], [2.343, 0.568, 14.41], [10.25, 9.673, 16.124], [6.582, 2.506, 10.825], [5.714, 0.982, 14.172], [9.311, 4.151, 15.188], [8.218, 4.551, 17.29], [0.811, 6.582, 15.086], [4.448, 3.669, 14.24], [6.967, 0.556, 18.653], [8.915, 2.064, 14.598], [8.849, 8.14, 15.118], [5.797, 1.049, 16.462], [7.996, 10.469, 15.585], [1.503, 7.406, 18.174], [9.941, 3.27, 18.086], [3.478, 6.838, 16.154], [2.555, 7.739, 14.158], [9.533, 8.581, 11.814]]}, "structure_after_r2SCAN": {"cell_angstrom": [10.5, 10.5, 29.0], "elements": "O O O O Si O Si O O O O O Si O O Si Si Si O Si Si O O O Si O Si O O Si O O O Si O O O O O Si Si O O Si O O O O O Si Si O O O O O O Si Si O Si O O O Si Si O O Si O O Si O O Hf Hf O O O O O O O O O Hf Hf O Hf O Hf Hf Hf Hf O O Hf O Hf O O O O O O O O Hf Hf O Hf Hf Hf O O O Hf O O O O O O Hf O Hf O O O O O O Hf Hf O O O Hf O O O O Hf Hf Eu Eu Rb O O Eu O Rb O Eu O Eu O O O O Eu O", "tags": "101100001101111010111001000011101101111100010001011101000000111001010010112112121122211212111222212212111212222211222221211211111212212111122212111111111111111111", "positions_angstrom": [[4.21, 8.902, 9.375], [8.443, 6.073, 7.64], [8.695, 2.169, 12.202], [5.084, 10.192, 11.628], [9.724, 2.888, 8.122], [2.887, 0.908, 7.826], [4.263, 3.494, 6.794], [10.034, 6.24, 5.631], [0.823, 9.029, 9.957], [-0.019, 0.5, 11.36], [4.219, 4.968, 6.127], [9.559, 6.526, 10.133], [3.538, 1.774, 9.01], [5.728, 6.774, 9.439], [3.647, 6.029, 13.126], [7.697, 0.242, 5.652], [2.093, 2.862, 11.49], [8.454, 5.959, 6.007], [6.629, 9.05, 13.428], [3.78, 5.543, 11.628], [6.509, 5.937, 10.554], [3.634, 6.554, 7.989], [2.22, 6.694, 5.825], [3.988, 9.447, 13.877], [1.938, 1.7, 6.74], [7.77, 4.581, 5.417], [6.352, 8.117, 5.911], [4.83, 7.526, 5.767], [7.554, 4.91, 9.818], [5.348, 10.058, 13.242], [0.504, 3.058, 11.267], [3.028, 2.708, 6.038], [8.913, 8.834, 8.787], [8.925, 5.494, 9.073], [8.655, 2.882, 6.934], [9.297, 2.029, 9.481], [5.375, 5.104, 11.377], [2.881, 4.265, 11.283], [2.595, 1.898, 10.273], [9.814, 1.955, 11.078], [7.491, 9.409, 8.295], [9.236, 10.458, 5.208], [0.541, 7.594, 7.725], [0.332, 9.435, 11.486], [6.641, 9.567, 5.179], [3.904, 3.24, 8.386], [10.012, 4.357, 8.756], [6.726, 9.78, 9.655], [6.643, 8.289, 7.494], [4.198, 7.278, 9.312], [7.33, 8.875, 14.891], [1.389, 9.168, 12.671], [7.672, 0.173, 7.286], [7.344, 6.966, 11.461], [0.144, 10.117, 7.493], [0.609, 8.67, 5.324], [5.844, 3.1, 6.623], [0.024, 8.908, 8.573], [0.727, 7.261, 6.125], [7.322, 1.73, 5.099], [8.974, 7.051, 11.577], [2.515, 2.207, 12.87], [3.385, 6.735, 10.595], [1.306, 0.767, 5.568], [0.179, 10.134, 5.862], [5.184, 10.017, 10.044], [0.671, 2.4, 7.541], [9.387, 6.082, 12.777], [3.73, 6.478, 6.391], [7.495, 7.1, 5.365], [4.878, 0.976, 9.4], [7.357, 3.101, 6.006], [4.701, 1.738, 20.018], [1.692, 1.737, 18.789], [7.232, 6.915, 23.222], [0.527, 3.371, 19.438], [7.145, 5.754, 15.448], [8.38, 1.665, 23.649], [0.082, 0.682, 14.818], [8.706, 3.416, 21.836], [9.916, 0.028, 17.864], [6.155, 8.323, 15.869], [3.13, 5.161, 23.647], [0.732, 3.412, 21.644], [0.693, 8.664, 23.602], [0.654, -0.067, 19.52], [8.545, 1.539, 18.277], [8.381, 8.663, 23.65], [5.571, 3.476, 19.367], [5.981, 3.417, 21.637], [3.006, 8.528, 17.579], [2.782, 2.645, 17.288], [9.941, 6.883, 19.055], [7.232, 3.415, 23.223], [3.136, 8.668, 23.646], [5.94, 8.666, 23.591], [4.572, 8.667, 22.116], [9.858, 5.971, 17.111], [9.824, 8.666, 22.127], [3.135, 1.666, 23.645], [7.633, 2.202, 16.523], [3.451, 3.415, 21.828], [10.082, 8.704, 19.936], [5.042, 8.575, 20.082], [9.851, 1.612, 20.014], [3.456, 6.916, 21.836], [1.888, 4.36, 18.366], [4.571, 1.667, 22.116], [7.235, -0.086, 23.223], [0.691, 1.667, 23.604], [9.823, 1.666, 22.128], [1.985, 3.414, 23.226], [5.298, -0.081, 19.45], [4.416, 10.113, 17.698], [8.704, 6.918, 21.831], [5.935, 5.166, 23.594], [1.985, 6.915, 23.227], [5.982, 6.914, 21.635], [0.734, 6.918, 21.642], [2.202, 3.935, 15.9], [3.455, -0.082, 21.829], [10.033, 5.132, 19.955], [4.761, 7.45, 17.965], [1.99, -0.085, 23.228], [4.732, 2.856, 17.614], [5.968, 6.826, 19.486], [1.982, 9.129, 15.904], [6.052, 5.28, 17.868], [3.375, 1.403, 15.862], [0.688, 5.17, 23.595], [2.279, 9.511, 19.078], [8.378, 5.168, 23.646], [4.569, 5.165, 22.118], [1.5, 5.632, 16.675], [5.939, 1.668, 23.59], [4.861, 5.216, 20.058], [7.916, 6.937, 18.978], [9.254, 5.964, 14.729], [7.436, 3.121, 19.068], [8.708, -0.085, 21.837], [0.734, -0.086, 21.647], [5.983, -0.086, 21.637], [5.462, 6.506, 16.35], [9.819, 5.168, 22.122], [2.24, 0.518, 14.213], [10.192, 9.41, 15.982], [6.36, 2.494, 11.117], [5.704, 0.982, 13.944], [9.203, 4.034, 15.042], [8.094, 4.443, 17.182], [0.721, 6.521, 14.963], [4.428, 3.639, 14.272], [6.908, 0.35, 18.475], [8.795, 1.906, 14.481], [8.689, 7.978, 14.9], [5.676, 0.872, 16.317], [7.872, 10.305, 15.45], [1.405, 7.22, 18.026], [9.842, 3.092, 17.879], [3.372, 6.592, 16.012], [2.506, 7.65, 14.047], [9.479, 8.568, 11.778]]}, "run_times": ["melt and quench of 2 cells with the learned potential PET-MAD, 64 runs (162 atoms): 2,958 to 5,435 s each on 4 vCPUs (AMD EPYC, Intel Xeon).", "r²SCAN relaxation in VASP, 127 runs (162 atoms): 1,085 to 6,194 s each on 16 vCPUs (AMD EPYC, Intel Xeon).", "HSE06 single point in VASP, 4 runs (162 atoms): 1,265 to 1,934 s each on 16 vCPUs (AMD EPYC, Intel Xeon)."]}